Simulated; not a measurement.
{"series": "The I2 stacking fault on (0 0 0 1) in wurtzite Ga(1−x)Al(x)N", "what_changes": "the composition", "about": "These values are gathered from the members' own records, and the series may have further members that aren't given here. A pair of members is compared in the methods that have both. The methods disagree on it if two put it in opposite orders, each by more than any stated margin, and it's otherwise too close to tell if one is within that margin. Signs are counted likewise. A percentage is null where the mean size is within the margin. Agreement between methods doesn't show that they're right.", "quantities": [{"quantity": "the fault's energy, in mJ/m²", "methods_and_checks": ["r²SCAN relaxed a member in our DFT code, with plane waves and PAW, and any other functional is a single point on that structure, scaled to its own volume but for HSE06 and TASK. The changes from the pure host missed their check against six measured alloys, of Cu, Ag, Ni and Ge. All fell, as measured, but five fell too far, and the median error was 91% (19 mJ/m²). In Cu that can take the energy below zero, where the measured ones stay positive. The one semiconductor was GeSi, whose measured change is within its own error. Real alloys needn't be random."], "members": [{"member": "x = 0", "r2SCAN": 51.5, "HSE06": 69.3, "PBEsol": 42.5, "r2SCAN in VASP": 46.3}, {"member": "x = 0.167", "note": "Its 3 quasirandom cells span 0.6 mJ/m².", "r2SCAN": 63.4, "HSE06": 81.4, "PBEsol": 53.7}, {"member": "x = 0.25", "note": "Its 3 quasirandom cells span 0.2 mJ/m².", "r2SCAN": 70.1, "HSE06": 88.3, "PBEsol": 60.0}, {"member": "x = 0.5", "note": "Its 3 quasirandom cells span 0.3 mJ/m².", "r2SCAN": 99.0, "HSE06": 118.0, "PBEsol": 86.5}, {"member": "x = 0.75", "note": "Its 3 quasirandom cells span 0.6 mJ/m².", "r2SCAN": 141.0, "HSE06": 161.0, "PBEsol": 126.0}, {"member": "x = 1", "r2SCAN": 206.0, "HSE06": 226.0, "PBEsol": 185.0}], "agreement": {"margin": 3.0, "all methods": {"on_each_member's_sign": {"agree": 6, "disagree": 0}, "on_each_pair's_order": {"agree": 15, "disagree": 0}}, "HSE06 against r2SCAN": {"on_each_member's_sign": {"agree": 6, "disagree": 0}, "on_each_pair's_order": {"agree": 15, "disagree": 0}, "mean_difference": 18.8, "mean_absolute_difference_as_percent_of_the_mean_size": 17.9, "mean_absolute_difference_in_changes_between_members_as_percent_of_their_mean_size": 1.7}, "PBEsol against r2SCAN": {"on_each_member's_sign": {"agree": 6, "disagree": 0}, "on_each_pair's_order": {"agree": 15, "disagree": 0}, "mean_difference": -12.9, "mean_absolute_difference_as_percent_of_the_mean_size": 12.3, "mean_absolute_difference_in_changes_between_members_as_percent_of_their_mean_size": 7.6}}}]}